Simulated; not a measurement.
{"formula": "KO2", "space_group": "P2_1/c", "property": "phonon spectrum", "method": {"name": "harmonic phonons by finite displacements in r²SCAN", "program": "The DFT code for the forces and phonopy 4.13 for the interpolation, with our own scripts for the force constants and sums", "known_error": "Our tests against measurement had no spectrum whose electrons changed their state."}, "notes": ["Wavevectors q are in the reciprocal axes of the conventional cell.", "The remaining notes are on the crystal's structure and ground state.", "Where the moments lie on non-metals, the gap in r²SCAN can be far narrower than a hybrid functional's.", "r²SCAN can choose the wrong magnetic order, or give one to a crystal that really has none."], "caution": "Some of these results are doubtful; see the notes after them.", "values": {"has_imaginary_modes": null, "highest_frequency_cm-1": null, "mean_frequency_cm-1": null, "zero_point_energy_meV_per_atom": null, "vibrational_entropy_J_per_K_mol_atoms": null, "isochoric_heat_capacity_J_per_K_mol_atoms": null}, "structure": {"cell": {"a": 4.288, "b": 5.485, "c": 8.772, "beta": 101.68}, "sites": [["K", "4e", 0.2423, 0.2314, 0.1237], ["O", "4e", 0.1564, 0.7328, 0.1731], ["O", "4e", 0.3647, 0.7322, 0.0789]], "relaxed_in": "r²SCAN", "starting_structure": "a calculated one from the Materials Project"}, "ground_state": {"method": "r²SCAN", "program": "dft", "energy_above_hull_meV_per_atom": 0, "magnetic_order": "ferromagnetic"}, "notes_on_the_results": {"notes": ["The spectrum isn't settled, since shifts of the atoms by about 0.003 Å changed the energy or the moments by more than harmonic forces allow.", "So the following numbers, which the forces give all the same, don't count as values. They may be far off, and show neither that the crystal is stable nor that it would distort. They were found by frozen waves at 8 distinct wavevectors, interpolated by phonopy from a superlattice that is at least 8 Å across. The lowest mode is 567i cm⁻¹ at q = (1/2, 1/2, 1/2).", "At Γ the optical modes are at 66, 73, 76, 79, 80, 93, 112, 116, 122, 135, 135, 154, 154, 157, 161, 162, 164, 164, 168, 170, 170, 171, 174, 176, 179, 188, 189, 190, 195, 1090, 1119, 1123 and 1218 cm⁻¹. No mode elsewhere is higher.", "On the zone's boundary, where a wave doubles the cell, the lowest mode at each point is 567i cm⁻¹ at q = (1/2, 1/2, 1/2), 559i cm⁻¹ at q = (1/2, 1/2, 0), 536i cm⁻¹ at q = (1/2, 0, 1/2), 256i cm⁻¹ at q = (1/2, 0, 0), 60i cm⁻¹ at q = (0, 1/2, 0), 37 cm⁻¹ at q = (0, 0, 1/2) and 65 cm⁻¹ at q = (0, 1/2, 1/2).", "With every imaginary mode, which is 15.4% of all, taken as a real one of the same size, the sums over the zone give a mean frequency of 274 cm⁻¹, a zero-point energy of 50.9 meV per atom, and at 298 K an entropy of 30.3 and a heat capacity of 21.2 J/(K·mol of atoms). The lowest gap in the spectrum runs from 348 to 1065 cm⁻¹.", "The remaining notes are on the crystal's structure and ground state.", "The crystal's relaxation moved far from the starting structure.", "The gap depends on the magnetic order: on the k-points of the final runs in r²SCAN, an order with opposed spins at +3.4 meV per O has a gap about 0.3 eV wider than the given order's."]}, "run_times": {"this_property": ["r²SCAN single point, 82 runs (spin-polarised): from 26 s (12 atoms, 320 k-points) to 8.9 min (24 atoms, 160 k-points) on 16 vCPUs, summing to 3.6 h.", "phonopy, phonon spectrum and thermal properties from given force constants (12 atoms): 2 s on 4 vCPUs (AMD EPYC).", "Together these used 58 vCPU-hours."]}}